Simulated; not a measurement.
{"formula": "K2BiMoO4(PO4)", "space_group": "Ibca", "property": "Bader charges", "method": {"name": "r²SCAN, with Bader's analysis of the density", "program": "our DFT code", "known_error": "In our tests on over 100 crystals, our DFT code's and VASP's mean charges of an element differed by 0.01 e in the median, and by about 0.3 e at most, in perchlorates, where our DFT code's match a calculation with all the electrons."}, "notes": ["Sites are numbered by element in the order of the structure's list, and are given only where an element's atoms differ by 0.05 e or more.", "A Bader charge is not an oxidation state: in a salt it's usually smaller, and in an alloy it also counts how the atoms share the space.", "Our own script averages the atoms' charges, and gives any maximum of the density on a bond between two like atoms of a non-metal or metalloid to those atoms.", "The values leave out spin–orbit coupling.", "The remaining notes are on the crystal's structure and ground state.", "With spin–orbit coupling a gap in r²SCAN is usually too narrow, so it needn't be nearer the real one than the gap without."], "caution": "The crystal's structure or ground state is in some doubt; see the notes after the results.", "values": {"mean_charges_e": {"K": 0.89, "Bi": 2.15, "Mo": 2.69, "P": 3.86, "O": -1.31}, "charges_of_unlike_sites_e": {"O1": -1.06, "O2": -1.53, "O3": -1.11, "O4": -1.54}, "mean_basin_volumes_Å3": {"K": 20.9, "Bi": 16.1, "Mo": 11.6, "P": 2.8, "O": 17.6}}, "structure": {"cell": {"a": 7.055, "b": 12.471, "c": 19.731}, "sites": [["K", "16f", 0.0329, 0.08, 0.1553], ["Bi", "8d", 0.25, 0.3292, 0], ["Mo", "8e", 0, 0.25, 0.3317], ["P", "8d", 0.25, 0.0724, 0], ["O", "16f", 0.0582, 0.1384, 0.7818], ["O", "16f", 0.0811, 0.15, 0.0114], ["O", "16f", 0.2032, 0.2188, 0.3825], ["O", "16f", 0.2227, 0.0005, 0.5619]], "relaxed_in": "r²SCAN", "starting_structure": "a calculated one from the Materials Project"}, "ground_state": {"method": "r²SCAN", "program": "our DFT code", "energy_above_hull_meV_per_atom": 0, "magnetic_order": "none"}, "notes_on_the_results": {"notes": ["The remaining notes are on the crystal's structure and ground state.", "The ground state's band edges weren't searched for again with spin–orbit coupling, so its gap with that may be too wide.", "Without spin–orbit coupling, a wide gap in r²SCAN of an oxide of Bi is typically within about 10% of the measured edge of absorption."]}, "run_times": {"this_property": ["Our DFT code, r²SCAN single point with Bader charges (52 atoms, 48 k-points): 42 s on 16 vCPUs (AMD EPYC)."]}}